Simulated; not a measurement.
{"material": "amorphous SiO₂/largely crystalline HfO₂ with an oxide layer of Al, at 10.9×10¹⁴ cations/cm²", "family": "thinner and thicker dipole layers between amorphous silica and largely crystalline hafnia", "design": {"dopant": "Al", "codopant": null, "share": 50, "cations": 12}, "added_cations_1e14_per_cm2": {"Al": 10.88}, "method": "Learned potentials made this structure. NEP89 quenched the two films, and PET-MAD relaxed them, and then, with every mass set to 25 u, melted the middle of the stack at 5000 K, held it at 3200 K for 4.5 ps, cooled it to 1400 K in 9 ps and then to 100 K, and relaxed it. r²SCAN at 500 eV (PAW, Γ point, dipole correction) then relaxed it for up to 12 steps, towards 0.12 eV/Å. Atoms tagged 0 stayed where the potentials put them, and those tagged 2 moved as one body. The undoped stacks' and crystalline oxides' values were calculated beforehand in the DFT code, with the same PAW files. A threshold shift is the vacuum step of a blank, which is the same stack with a layer of HfO₂, less this stack's. The blank's layer has as many cations as this one. What HSE06 adds to the blank is taken from a blank with eight. No cell was tested for whether bonds still join the silica to the hafnia.", "check_against_measurements": "At this dose the method failed its check. With La, Al and Y, mean shifts from the blank were 0.37 V off, where predicting no shift gives 0.29, though the three came out in the measured order. From the stack with no layer, which wasn't the check's zero, they were 0.20 V off. The measured values were interpolated or scaled from other doses, and the other elements and quantities are unchecked at this one. Measured with Al alone, in other stacks: +40 mV for each 10¹⁴/cm² (Suarez-Segovia et al., IEEE Electron Device Letters), and +0.12 V for 0.56 nm of its oxide (Zheng et al., IEEE Transactions on Electron Devices, 2022).", "limits": "There is no silicon channel, gate metal or fixed charge, and the layer was put at the interface by hand. The potentials have no explicit long-range electrostatics. PET-MAD's energies favour large dipoles more than r²SCAN's do, so it probably exaggerates differences between layers. The slab's free faces can set its gap. The melt's height is fixed by an assumed volume for each oxide, which the added thickness mostly repeats.", "note": "This is one small glass. Its step scatters from glass to glass by 0.6 to 1.2 V, depending on the layer, so only the mean of many is a prediction. A state's shares are as the DFT code divides it among the atoms, and another division would give other shares.", "zero_of_the_shifts": "The blank only adds HfO₂ to HfO₂, which should shift nothing, yet its vacuum step lies 0.41 ± 0.05 V from that of the stack with no layer, for an unknown cause. So the zero of these shifts is unsure by about that much, and those from the blank were mostly more negative than the measured ones.", "threshold_shift_of_all_cells_V": {"mean": 0.295, "standard_error": 0.088, "cells": 125, "mean_from_the_stack_with_no_layer": 0.718}, "r2SCAN": {"vacuum_step_hafnia_less_silica_eV": -2.934, "slab_gap_eV": 3.509, "highest_filled_state_shares": {"O": 0.96, "Si": 0.03, "Hf": 0.0, "Al": 0.0}, "lowest_empty_state_shares": {"O": 0.39, "Si": 0.0, "Hf": 0.6, "Al": 0.0}, "threshold_shift_V": 0.387, "largest_force_left_eV_per_angstrom": 0.112, "dopants": {"Al": {"effective_coordination_number": 4.15, "oxygen_bond_angstrom": 1.805, "share_of_its_oxygens_on_Si": 0.46, "share_of_its_oxygens_on_Hf": 0.51}}, "Si_O_Si_bridges": 38, "oxygens_on_one_Si": 20, "O_O_bonds": 0}, "structure_from_the_learned_potentials": {"cell_angstrom": [10.5, 10.5, 30.0], "elements": "O O Si O O O O Si Si O O Si O O O Si O O Si Si Si O O Si O O O Si O O Si Si O O O O O Si Si O O O Si Si O O Si O O Si O O O O O O O O O Si O Si Si O O O O Si Si O O Si Hf O O O Hf Hf O O O Hf O Hf O Hf Hf O O Hf Hf O O O O Hf O O O O Hf Hf O Hf Hf O O O O O O O O O Hf Hf Hf Hf O O O O O Hf O O Hf O O O O Hf O O O Hf Hf O O O Hf O O O O Al O Al O Al O Al Al O Al Al Al O Al O O Al O Al O O O O O O O O Al O", "tags": "100010111010110001101101111100110011101101010001000101011110010100001000112212121111212222222122211212122112112211121222122111111112122211221221111111111111111111111111111111", "positions_angstrom": [[0.544, 3.02, 10.045], [0.514, 7.755, 8.271], [7.578, 5.099, 6.31], [5.448, 2.96, 7.664], [6.138, 1.266, 10.874], [6.96, 9.418, 6.093], [6.98, 5.765, 17.525], [0.066, 1.052, 12.97], [3.338, 0.123, 9.771], [1.35, 4.02, 5.726], [4.313, 0.661, 13.5], [0.034, 3.964, 6.71], [10.148, 0.954, 11.405], [2.725, 7.942, 14.301], [3.249, 5.728, 5.956], [6.077, 6.374, 8.564], [7.47, 6.648, 5.736], [10.058, 5.693, 10.113], [9.818, 1.871, 10.12], [3.808, 7.034, 6.72], [4.274, 4.114, 11.5], [1.39, 2.159, 13.242], [5.039, 7.69, 5.891], [7.369, 8.948, 12.174], [1.432, 1.941, 17.33], [7.235, 9.386, 10.611], [4.217, 2.703, 12.263], [5.528, 6.628, 11.515], [6.71, 7.757, 7.997], [0.316, 5.029, 7.901], [6.207, 10.456, 9.941], [1.612, 6.982, 13.698], [4.504, 6.445, 8.094], [2.979, 3.756, 7.797], [0.612, 10.125, 13.467], [2.657, 0.497, 11.175], [10.269, 4.297, 12.333], [4.164, 3.02, 8.621], [10.021, 4.173, 10.752], [6.314, 7.703, 12.412], [4.05, 3.232, 5.473], [2.039, 6.283, 9.588], [5.555, 2.891, 6.058], [8.062, 6.948, 17.381], [9.461, 0.794, 8.904], [3.743, 1.508, 9.029], [9.966, 0.881, 7.374], [4.721, 9.779, 9.936], [0.534, 10.145, 7.062], [2.902, 4.169, 6.206], [2.411, 9.718, 8.801], [6.31, 6.348, 10.134], [6.595, 4.036, 5.546], [5.357, 5.132, 12.168], [0.008, 2.388, 7.098], [6.941, 10.283, 13.073], [4.016, 7.127, 11.168], [2.814, 4.833, 11.642], [1.552, 7.086, 12.088], [0.559, 6.25, 8.912], [9.084, 4.483, 6.144], [4.354, 7.01, 17.602], [1.488, 8.949, 7.716], [4.557, 3.898, 9.924], [8.576, 0.774, 6.564], [6.12, 1.372, 5.883], [6.996, 5.216, 7.845], [7.029, 0.372, 6.819], [2.598, 6.36, 11.088], [2.605, 8.134, 6.83], [6.599, 0.377, 8.443], [6.583, 7.89, 6.372], [8.794, 10.423, 16.97], [5.401, 8.955, 20.776], [6.463, 5.469, 24.519], [1.544, 0.221, 22.713], [4.265, 3.736, 20.424], [2.655, 8.968, 22.995], [9.246, 1.798, 16.899], [9.321, 3.719, 22.514], [10.494, 3.992, 15.426], [1.518, 5.445, 18.827], [7.966, 0.287, 18.919], [9.506, 3.689, 20.312], [4.021, 1.971, 24.483], [1.482, 8.9, 19.047], [0.069, 0.217, 24.1], [4.074, 0.221, 22.519], [9.27, 1.97, 24.474], [2.658, 1.97, 23.004], [7.905, 5.468, 22.991], [9.268, 5.473, 24.47], [6.464, 8.964, 24.519], [2.9, 2.023, 20.789], [1.212, 1.969, 24.527], [5.32, 0.215, 24.104], [4.072, 3.718, 22.52], [0.218, 9.01, 20.712], [2.648, 0.392, 18.88], [6.79, 3.716, 22.712], [4.3, 7.187, 20.458], [5.318, 7.216, 24.097], [0.458, 7.22, 18.92], [5.319, 3.717, 24.105], [7.907, 1.968, 22.997], [8.198, 7.053, 19.089], [2.996, 5.476, 20.785], [1.541, 3.719, 22.714], [5.453, 1.968, 20.836], [4.248, 2.757, 16.097], [9.319, 7.217, 22.508], [6.791, 0.217, 22.71], [2.829, 3.65, 18.792], [5.46, 7.52, 18.725], [5.15, 1.249, 15.323], [0.066, 3.718, 24.102], [6.78, 9.047, 19.258], [2.655, 5.47, 22.997], [1.211, 5.471, 24.521], [9.323, 0.222, 22.512], [9.314, 6.564, 16.505], [4.069, 7.216, 22.513], [6.464, 1.965, 24.523], [4.185, 0.208, 20.418], [8.249, 1.91, 20.867], [10.331, 10.067, 18.449], [9.552, 0.172, 20.333], [2.89, 8.952, 20.719], [1.472, 5.758, 16.942], [3.055, 7.23, 18.717], [1.798, 9.219, 16.96], [0.066, 7.218, 24.094], [8.148, 9.008, 20.804], [1.538, 7.219, 22.702], [4.021, 8.966, 24.47], [7.905, 8.967, 22.989], [6.771, 1.96, 19.355], [5.527, 0.202, 18.902], [6.789, 7.218, 22.702], [1.213, 8.965, 24.519], [9.652, 7.132, 20.494], [9.27, 8.969, 24.465], [4.019, 5.471, 24.475], [0.248, 1.899, 20.11], [8.749, 3.123, 10.424], [2.293, 0.442, 17.082], [8.829, 8.517, 12.619], [1.818, 2.075, 19.223], [8.2, 5.44, 20.89], [7.863, 0.794, 14.334], [0.222, 5.348, 20.546], [9.901, 8.912, 13.904], [0.681, 3.886, 13.732], [7.641, 8.565, 17.311], [10.49, 2.984, 16.911], [5.755, 1.303, 12.541], [2.982, 1.43, 12.578], [8.981, 9.863, 15.074], [4.173, 3.79, 17.436], [3.528, 0.09, 15.895], [9.318, 1.649, 13.78], [3.072, 8.845, 15.71], [5.31, 3.218, 18.651], [0.24, 5.86, 15.72], [1.554, 5.415, 14.191], [4.27, 5.474, 17.271], [5.528, 5.424, 20.248], [0.196, 7.4, 14.458], [6.953, 0.609, 16.022], [6.503, 2.027, 13.964], [4.406, 8.041, 16.432], [7.846, 3.715, 19.128], [7.11, 5.381, 19.314], [0.072, 3.95, 18.447]]}, "structure_after_r2SCAN": {"cell_angstrom": [10.5, 10.5, 30.0], "elements": "O O Si O O O O Si Si O O Si O O O Si O O Si Si Si O O Si O O O Si O O Si Si O O O O O Si Si O O O Si Si O O Si O O Si O O O O O O O O O Si O Si Si O O O O Si Si O O Si Hf O O O Hf Hf O O O Hf O Hf O Hf Hf O O Hf Hf O O O O Hf O O O O Hf Hf O Hf Hf O O O O O O O O O Hf Hf Hf Hf O O O O O Hf O O Hf O O O O Hf O O O Hf Hf O O O Hf O O O O Al O Al O Al O Al Al O Al Al Al O Al O O Al O Al O O O O O O O O Al O", "tags": "100010111010110001101101111100110011101101010001000101011110010100001000112212121111212222222122211212122112112211121222122111111112122211221221111111111111111111111111111111", "positions_angstrom": [[0.539, 2.962, 10.094], [0.514, 7.755, 8.271], [7.578, 5.099, 6.31], [5.448, 2.96, 7.664], [6.141, 1.211, 10.918], [6.96, 9.418, 6.093], [6.78, 5.401, 17.527], [-0.019, 0.868, 12.966], [3.331, 0.123, 9.756], [1.35, 4.02, 5.726], [4.22, 0.54, 13.476], [0.034, 3.964, 6.71], [10.051, 0.883, 11.412], [2.604, 7.638, 14.319], [3.249, 5.728, 5.956], [6.077, 6.374, 8.564], [7.47, 6.648, 5.736], [10.071, 5.65, 10.126], [9.793, 1.842, 10.128], [3.808, 7.034, 6.72], [4.255, 4.037, 11.51], [1.299, 1.985, 13.254], [5.039, 7.69, 5.891], [7.306, 8.849, 12.144], [1.263, 1.591, 17.334], [7.2, 9.327, 10.597], [4.194, 2.624, 12.288], [5.465, 6.558, 11.522], [6.71, 7.757, 7.997], [0.316, 5.029, 7.901], [6.199, 10.433, 9.935], [1.461, 6.724, 13.704], [4.504, 6.445, 8.094], [2.979, 3.756, 7.797], [0.513, 9.93, 13.447], [2.608, 0.469, 11.149], [10.165, 4.18, 12.349], [4.164, 3.02, 8.621], [9.993, 4.127, 10.747], [6.232, 7.64, 12.423], [4.05, 3.232, 5.473], [2.033, 6.257, 9.593], [5.555, 2.891, 6.058], [7.861, 6.584, 17.361], [9.461, 0.794, 8.904], [3.743, 1.508, 9.029], [9.966, 0.881, 7.374], [4.707, 9.772, 9.94], [0.534, 10.145, 7.062], [2.902, 4.169, 6.206], [2.411, 9.718, 8.801], [6.26, 6.328, 10.142], [6.595, 4.036, 5.546], [5.324, 5.064, 12.183], [0.008, 2.388, 7.098], [6.881, 10.158, 13.078], [3.943, 7.052, 11.226], [2.782, 4.727, 11.641], [1.436, 6.889, 12.106], [0.559, 6.25, 8.912], [9.084, 4.483, 6.144], [4.165, 6.643, 17.626], [1.488, 8.949, 7.716], [4.564, 3.861, 9.942], [8.576, 0.774, 6.564], [6.12, 1.372, 5.883], [6.996, 5.216, 7.845], [7.029, 0.372, 6.819], [2.546, 6.257, 11.106], [2.605, 8.134, 6.83], [6.599, 0.377, 8.443], [6.583, 7.89, 6.372], [8.604, 10.095, 16.968], [5.226, 8.588, 20.79], [6.282, 5.092, 24.529], [1.363, -0.156, 22.723], [4.072, 3.374, 20.436], [2.474, 8.591, 23.005], [9.072, 1.465, 16.921], [9.14, 3.343, 22.524], [10.346, 3.691, 15.435], [1.315, 5.083, 18.819], [7.776, -0.079, 18.936], [9.318, 3.328, 20.302], [3.84, 1.594, 24.493], [1.298, 8.55, 19.047], [-0.112, -0.159, 24.11], [3.893, -0.155, 22.529], [9.089, 1.594, 24.484], [2.477, 1.594, 23.014], [7.724, 5.092, 23.001], [9.087, 5.097, 24.48], [6.284, 8.587, 24.53], [2.703, 1.656, 20.805], [1.031, 1.592, 24.537], [5.139, -0.162, 24.114], [3.891, 3.341, 22.53], [0.042, 8.666, 20.73], [2.488, 0.052, 18.884], [6.61, 3.34, 22.722], [4.112, 6.824, 20.467], [5.137, 6.839, 24.107], [0.283, 6.87, 18.957], [5.138, 3.34, 24.115], [7.726, 1.591, 23.007], [8.036, 6.672, 19.071], [2.811, 5.112, 20.807], [1.36, 3.342, 22.724], [5.267, 1.6, 20.857], [4.046, 2.396, 16.134], [9.138, 6.841, 22.518], [6.61, -0.16, 22.72], [2.626, 3.28, 18.816], [5.278, 7.148, 18.747], [5.021, 0.959, 15.319], [-0.115, 3.342, 24.113], [6.596, 8.682, 19.26], [2.474, 5.094, 23.007], [1.03, 5.094, 24.531], [9.142, -0.154, 22.522], [9.108, 6.217, 16.468], [3.888, 6.839, 22.523], [6.283, 1.588, 24.533], [4.006, -0.159, 20.428], [8.061, 1.54, 20.878], [10.14, 9.696, 18.463], [9.369, -0.193, 20.332], [2.707, 8.592, 20.733], [1.259, 5.468, 16.962], [2.872, 6.892, 18.733], [1.666, 8.898, 16.974], [-0.115, 6.841, 24.105], [7.971, 8.617, 20.805], [1.357, 6.842, 22.713], [3.84, 8.59, 24.48], [7.724, 8.591, 22.999], [6.578, 1.592, 19.372], [5.338, -0.165, 18.919], [6.608, 6.841, 22.712], [1.032, 8.589, 24.53], [9.465, 6.781, 20.497], [9.089, 8.592, 24.475], [3.838, 5.094, 24.485], [0.061, 1.537, 20.107], [8.72, 3.093, 10.377], [2.17, 0.117, 17.075], [8.76, 8.372, 12.567], [1.633, 1.706, 19.229], [8.001, 5.08, 20.896], [7.777, 0.611, 14.37], [0.021, 4.983, 20.554], [9.811, 8.708, 13.872], [0.518, 3.644, 13.732], [7.449, 8.205, 17.316], [10.323, 2.641, 16.889], [5.702, 1.214, 12.568], [2.927, 1.372, 12.556], [8.882, 9.61, 15.079], [3.97, 3.421, 17.469], [3.419, -0.254, 15.9], [9.255, 1.44, 13.835], [2.945, 8.516, 15.728], [5.107, 2.844, 18.677], [0.065, 5.565, 15.7], [1.375, 5.169, 14.225], [4.043, 5.103, 17.342], [5.342, 5.056, 20.26], [0.053, 7.178, 14.46], [6.804, 0.295, 16.05], [6.417, 1.842, 14.062], [4.243, 7.669, 16.456], [7.648, 3.351, 19.139], [6.92, 5.02, 19.311], [-0.12, 3.595, 18.44]]}, "run_times": ["melt and quench of 2 cells with the learned potential PET-MAD, 64 runs (174 atoms): 3,056 to 6,190 s each on 4 vCPUs (AMD EPYC).", "r²SCAN relaxation, 128 runs (174 atoms): 103 to 1,002 s each on 16 vCPUs (AMD EPYC, Intel Xeon).", "HSE06 single point, 4 runs (174 atoms): 357 to 930 s each on 16 vCPUs (AMD EPYC, Intel Xeon)."]}